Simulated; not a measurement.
{"material": "amorphous Si₈₁La₁₉ oxynitride with 16% N", "nominal_atomic_percent": {"La": 6.87, "N": 10.21, "O": 53.61, "Si": 29.31}, "how_its_cells_were_made": "The learned potential PET-MAD-S 1.6 cooled 6 melts of about 101 atoms (starting temperature 3800 to 4400 K) at 83 to 97 K/ps, with its pressure corrected to DFT's, to 45% of their starting temperature, and then to 300 K in a few ps. VASP, in r²SCAN+rVV10 without spin, then relaxed each glass's atoms and volume at 0 K. Springs kept the hot anions from pairing. So fast a quench leaves more disorder than a real glass has, and the composition may really crystallise or unmix.", "cell": "Number 1 of 6. One cell's values scatter about the glass's.", "atoms_in_the_cell": {"La": 7, "N": 11, "O": 54, "Si": 30}, "structure": {"method": "A learned potential's quench, last relaxed in r²SCAN+rVV10 by our DFT code.", "cubic_cell_side_angstrom": 11.282, "positions_angstrom": {"La": [[6.13, 1.74, 9.16], [3.53, 9.28, 4.88], [4.05, 7.99, 1.14], [7.68, 7.97, 4.06], [7.08, 6.74, 9.06], [1.83, 3.62, 9.53], [8.64, 10.0, 10.05]], "N": [[2.09, 8.97, 11.19], [1.81, 0.81, 4.44], [0.01, 8.14, 1.03], [3.2, 3.62, 0.25], [4.68, 0.26, 4.42], [2.39, 6.33, 0.26], [7.79, 11.07, 4.61], [3.15, 2.89, 4.32], [8.79, 11.15, 7.57], [2.84, 5.05, 2.69], [2.9, 7.81, 3.36]], "O": [[10.24, 8.36, 3.56], [5.1, 4.84, 4.33], [10.14, 0.71, 9.61], [0.47, 5.73, 7.61], [8.51, 3.35, 10.85], [4.79, 6.37, 6.4], [4.06, 2.55, 8.85], [9.59, 4.15, 6.41], [4.64, 8.81, 7.23], [1.32, 1.48, 10.07], [7.4, 3.94, 1.89], [9.49, 9.33, 5.71], [0.48, 6.31, 3.01], [6.45, 0.12, 2.29], [7.02, 9.37, 6.44], [4.86, 1.31, 0.42], [5.88, 3.53, 11.12], [1.28, 10.4, 2.3], [0.21, 7.63, 5.99], [8.16, 8.06, 11.13], [7.04, 0.19, 10.93], [7.42, 5.72, 0.07], [8.63, 2.39, 8.46], [8.54, 1.78, 2.84], [9.2, 6.68, 1.97], [10.2, 4.6, 9.27], [1.91, 5.87, 5.14], [10.87, 1.98, 7.36], [0.75, 4.34, 0.75], [8.19, 3.99, 4.27], [2.53, 7.36, 7.21], [8.99, 6.42, 5.05], [5.66, 11.25, 7.85], [0.77, 9.76, 4.82], [11.16, 10.73, 0.14], [10.45, 0.12, 3.56], [4.68, 6.81, 9.0], [9.35, 6.99, 8.44], [5.77, 9.31, 3.9], [5.08, 3.62, 6.7], [3.5, 1.49, 6.53], [6.7, 7.36, 2.02], [6.75, 9.1, 8.96], [7.42, 4.51, 8.86], [0.3, 6.87, 9.9], [5.06, 9.92, 0.61], [9.99, 3.88, 2.31], [7.05, 5.24, 6.18], [0.94, 2.54, 2.62], [2.48, 3.9, 7.36], [0.44, 3.2, 5.11], [9.48, 1.77, 5.28], [4.88, 3.22, 2.3], [10.72, 2.0, 0.57]], "Si": [[0.89, 9.64, 0.88], [10.82, 8.72, 5.05], [8.52, 4.99, 5.5], [9.66, 1.16, 8.12], [9.05, 0.83, 4.03], [6.11, 10.93, 3.82], [4.12, 7.26, 7.61], [8.56, 3.39, 2.84], [1.24, 7.47, 11.14], [7.89, 7.0, 1.01], [10.66, 6.16, 8.78], [0.75, 10.99, 3.71], [2.07, 6.36, 3.55], [11.23, 3.19, 1.54], [4.01, 4.02, 3.41], [10.69, 7.32, 2.34], [4.59, 2.9, 0.73], [5.97, 9.71, 7.69], [3.71, 2.91, 7.29], [3.49, 1.29, 4.91], [7.3, 4.11, 0.32], [8.78, 3.8, 9.29], [8.3, 10.39, 6.17], [5.47, 4.97, 5.9], [0.02, 0.94, 10.77], [1.31, 6.54, 6.48], [2.36, 4.85, 1.03], [5.84, 0.01, 0.77], [1.51, 2.48, 4.12], [10.46, 2.82, 6.02]]}}, "density": {"method": "The volume that VASP's r²SCAN+rVV10 gave after the learned potential's quench.", "known_error": "It was 4% from the measured density (root mean square) in 45 oxide glasses and dense films.", "g_per_cm3": 3.28}, "thermal_conductivity": {"method": "Calculated by the harmonic theory of Allen and Feldman, in r²SCAN+rVV10 without spin, by our plane-wave PAW DFT code. That relaxed the cell's atoms again at its volume, to 0.003 eV/Å, and found its force constants by perturbation theory, at 500 eV and Γ. They were interpolated to 4×4×4 wavevectors, with the long-ranged forces of the Born charges. A mode's diffusivity sums its couplings to the others by the heat flux, and we gave that sum's delta function a Gaussian's standard deviation of 1.4 meV, which is four spacings of the lower half of the modes. The modes have Bose–Einstein statistics, and the structure is frozen at every temperature. Anharmonicity, the long free paths of sound waves, any electrons' heat and a film's interfaces are left out.", "known_error": "It usually reads low, and it failed its check on films. For about 55 bulk oxide glasses at room temperature, it gave a median 0.8 of the measured value, and 0.65 to 1.1 for eight in ten. About a quarter of those were measured as diffusivities, which we multiplied by our own heat capacities. For 19 oxide and nitride films the median was 0.8 too, but that range was 0.5 to 1.6, and it predicted the changes between one laboratory's films no better than assuming none. In–Zn and In–Ga–Zn oxides read 0.45 to 0.75, and no oxide of Hf or Zr could be checked. Other temperatures are nearly unchecked, and the cold values can be much lower still, as Si₃N₄'s was at 100 K.", "at_300_k_w_per_m_k": 0.795, "along_x_y_and_z_at_300_k_w_per_m_k": [0.835, 0.815, 0.736], "by_temperature_w_per_m_k": {"100 K": 0.375, "150 K": 0.532, "200 K": 0.647, "250 K": 0.731, "300 K": 0.795, "400 K": 0.883, "500 K": 0.938, "600 K": 0.974}}, "dielectric_response": {"method": "Perturbation theory in r²SCAN+rVV10 by our DFT code, on a shifted 2×2×2 mesh, with the ions' part from the harmonic modes at Γ. One soft mode can dominate that part in a cell.", "known_error": "These weren't themselves checked against measurements. In 356 oxide cells both constants were a median 2% above those of a method in VASP, whose static constant erred by about 25% against measured oxides. That one was 1.6 to 1.8 times too high for five of nine films with much La or Zr, and only 0.4 to 0.6 of the four highest measured constants, those of Nb₂O₅, SrTa₂O₆, LaLuO₃ and a bismuth borate.", "electronic_dielectric_constant": 2.85, "static_dielectric_constant": 8.24, "mean_born_charges_e": {"La": 3.83, "N": -2.21, "O": -1.86, "Si": 3.27}}, "run_times": ["r²SCAN+rVV10 relaxation, perturbation theory with a field and Allen–Feldman sums in our DFT code (102 atoms): 536 s on 16 vCPUs (AMD EPYC)."]}